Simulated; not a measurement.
{"formula": "HfNiSi", "space_group": "Pnma", "property": "shifts of the vibrations at Γ with pressure", "method": {"name": "harmonic modes at Γ, from force constants by perturbation theory in r²SCAN, in cells with 2% less and more volume, with the shape and atoms relaxed", "program": "The DFT code, with our own scripts for the modes and their slopes", "known_error": "In our only test on a metal, Sb, the slope was nearly twice the measured one, while in 14 insulators without moments, half of 62 measured slopes, all under 10 cm⁻¹ per GPa, were met within 0.4."}, "notes": ["A Grüneisen parameter is −d ln ν/d ln V, and a slope is that times the frequency over the bulk modulus, both at zero pressure and 0 K.", "In our tests, two codes' Grüneisen parameters differed by up to 0.15 for lines above 170 cm⁻¹, and mostly by up to 0.4 for those from 90 to 150, and none under 90 was compared. For a line near 90 cm⁻¹ that pressure softens fast, they were −5.9 and −4.4.", "In our tests on 20 non-magnetic metals in r²SCAN, 1.5 times the k-points along each axis changed the highest line's Grüneisen parameter by 3% or less in 18, and by 10 and 14% in the other two.", "The k-points can move a metal's low modes far: in our tests a denser mesh raised one by half in one metal, and made a large imaginary one real in another.", "The values leave out spin–orbit coupling."], "caution": "Some of these results are doubtful; see the notes after them.", "structure": {"cell": {"a": 6.393, "b": 3.771, "c": 7.18}, "sites": [["Hf", "4c", 0.0166, 0.25, 0.1856], ["Ni", "4c", 0.1399, 0.25, 0.5616], ["Si", "4c", 0.2725, 0.25, 0.8859]], "relaxed_in": "r²SCAN", "starting_structure": "a calculated one from the Materials Project"}, "values": {"highest_mode_slope_cm-1_per_GPa": 3.5, "highest_mode_gruneisen_parameter": 1.57, "least_gruneisen_parameter_of_modes_from_50_cm-1": 1.3, "modes": [{"frequency_cm-1": 110, "symmetry": "B1g", "allowed_in": "Raman", "gruneisen_parameter": 1.8, "slope_cm-1_per_GPa": 1.1, "kinetic_energy_and_motion": "Hf 93%"}, {"frequency_cm-1": 117, "symmetry": "Ag", "allowed_in": "Raman", "gruneisen_parameter": 1.5, "slope_cm-1_per_GPa": 1.0, "kinetic_energy_and_motion": "Hf 89%"}, {"frequency_cm-1": 117, "symmetry": "B3u", "allowed_in": "infrared", "gruneisen_parameter": 1.7, "slope_cm-1_per_GPa": 1.1, "kinetic_energy_and_motion": "Hf 86%"}, {"frequency_cm-1": 124, "symmetry": "Ag", "allowed_in": "Raman", "gruneisen_parameter": 1.5, "slope_cm-1_per_GPa": 1.0, "kinetic_energy_and_motion": "Hf 91%"}, {"frequency_cm-1": 124, "symmetry": "Au", "allowed_in": "neither Raman nor infrared", "gruneisen_parameter": 1.9, "slope_cm-1_per_GPa": 1.3, "kinetic_energy_and_motion": "Hf 87%"}, {"frequency_cm-1": 132, "symmetry": "B2g", "allowed_in": "Raman", "gruneisen_parameter": 1.5, "slope_cm-1_per_GPa": 1.1, "kinetic_energy_and_motion": "Hf 92%"}, {"frequency_cm-1": 137, "symmetry": "B1u", "allowed_in": "infrared", "gruneisen_parameter": 1.3, "slope_cm-1_per_GPa": 1.0, "kinetic_energy_and_motion": "Hf 65%, Ni 25%"}, {"frequency_cm-1": 140, "symmetry": "B3g", "allowed_in": "Raman", "gruneisen_parameter": 1.9, "slope_cm-1_per_GPa": 1.4, "kinetic_energy_and_motion": "Hf 100%"}, {"frequency_cm-1": 159, "symmetry": "B2g", "allowed_in": "Raman", "gruneisen_parameter": 1.7, "slope_cm-1_per_GPa": 1.5, "kinetic_energy_and_motion": "Hf 95%"}, {"frequency_cm-1": 164, "symmetry": "Au", "allowed_in": "neither Raman nor infrared", "gruneisen_parameter": 1.8, "slope_cm-1_per_GPa": 1.6, "kinetic_energy_and_motion": "Ni 79%"}, {"frequency_cm-1": 173, "symmetry": "B3u", "allowed_in": "infrared", "gruneisen_parameter": 1.86, "slope_cm-1_per_GPa": 1.8, "kinetic_energy_and_motion": "Ni 66%, Hf 31%"}, {"frequency_cm-1": 176, "symmetry": "B1u", "allowed_in": "infrared", "gruneisen_parameter": 2.21, "slope_cm-1_per_GPa": 2.1, "kinetic_energy_and_motion": "Ni 79%, Hf 21%"}, {"frequency_cm-1": 178, "symmetry": "B3g", "allowed_in": "Raman", "gruneisen_parameter": 1.9, "slope_cm-1_per_GPa": 1.8, "kinetic_energy_and_motion": "Ni 90%"}, {"frequency_cm-1": 180, "symmetry": "B2u", "allowed_in": "infrared", "gruneisen_parameter": 2.14, "slope_cm-1_per_GPa": 2.1, "kinetic_energy_and_motion": "Ni 69%, Hf 29%"}, {"frequency_cm-1": 182, "symmetry": "Ag", "allowed_in": "Raman", "gruneisen_parameter": 1.87, "slope_cm-1_per_GPa": 1.9, "kinetic_energy_and_motion": "Ni 88%"}, {"frequency_cm-1": 183, "symmetry": "B1g", "allowed_in": "Raman", "gruneisen_parameter": 1.84, "slope_cm-1_per_GPa": 1.8, "kinetic_energy_and_motion": "Ni 92%"}, {"frequency_cm-1": 186, "symmetry": "B2g", "allowed_in": "Raman", "gruneisen_parameter": 2.08, "slope_cm-1_per_GPa": 2.1, "kinetic_energy_and_motion": "Ni 93%"}, {"frequency_cm-1": 200, "symmetry": "B1u", "allowed_in": "infrared", "gruneisen_parameter": 1.82, "slope_cm-1_per_GPa": 2.0, "kinetic_energy_and_motion": "Ni 55%, Hf 40%"}, {"frequency_cm-1": 201, "symmetry": "B3u", "allowed_in": "infrared", "gruneisen_parameter": 2.35, "slope_cm-1_per_GPa": 2.6, "kinetic_energy_and_motion": "Ni 87%"}, {"frequency_cm-1": 203, "symmetry": "Ag", "allowed_in": "Raman", "gruneisen_parameter": 1.93, "slope_cm-1_per_GPa": 2.1, "kinetic_energy_and_motion": "Ni 93%"}, {"frequency_cm-1": 214, "symmetry": "B2g", "allowed_in": "Raman", "gruneisen_parameter": 2.09, "slope_cm-1_per_GPa": 2.4, "kinetic_energy_and_motion": "Ni 98%"}, {"frequency_cm-1": 317, "symmetry": "B3u", "allowed_in": "infrared", "gruneisen_parameter": 1.71, "slope_cm-1_per_GPa": 3.0, "kinetic_energy_and_motion": "Si 92%; stretches Ni–Si"}, {"frequency_cm-1": 329, "symmetry": "Ag", "allowed_in": "Raman", "gruneisen_parameter": 1.86, "slope_cm-1_per_GPa": 3.4, "kinetic_energy_and_motion": "Si 87%; stretches Ni–Si"}, {"frequency_cm-1": 330, "symmetry": "B1u", "allowed_in": "infrared", "gruneisen_parameter": 1.84, "slope_cm-1_per_GPa": 3.3, "kinetic_energy_and_motion": "Si 82%, Ni 15%; stretches Ni–Si"}, {"frequency_cm-1": 337, "symmetry": "B2g", "allowed_in": "Raman", "gruneisen_parameter": 1.71, "slope_cm-1_per_GPa": 3.1, "kinetic_energy_and_motion": "Si 93%; stretches Ni–Si"}, {"frequency_cm-1": 380, "symmetry": "B2g", "allowed_in": "Raman", "gruneisen_parameter": 1.38, "slope_cm-1_per_GPa": 2.9, "kinetic_energy_and_motion": "Si 98%; stretches Ni–Si"}, {"frequency_cm-1": 383, "symmetry": "B3u", "allowed_in": "infrared", "gruneisen_parameter": 1.47, "slope_cm-1_per_GPa": 3.1, "kinetic_energy_and_motion": "Si 89%; stretches Ni–Si"}, {"frequency_cm-1": 384, "symmetry": "Ag", "allowed_in": "Raman", "gruneisen_parameter": 1.53, "slope_cm-1_per_GPa": 3.2, "kinetic_energy_and_motion": "Si 91%; stretches Ni–Si"}, {"frequency_cm-1": 388, "symmetry": "B1u", "allowed_in": "infrared", "gruneisen_parameter": 1.41, "slope_cm-1_per_GPa": 3.0, "kinetic_energy_and_motion": "Si 93%; stretches Ni–Si"}, {"frequency_cm-1": 390, "symmetry": "Au", "allowed_in": "neither Raman nor infrared", "gruneisen_parameter": 1.57, "slope_cm-1_per_GPa": 3.3, "kinetic_energy_and_motion": "Si 91%; stretches Ni–Si"}, {"frequency_cm-1": 397, "symmetry": "B2u", "allowed_in": "infrared", "gruneisen_parameter": 1.61, "slope_cm-1_per_GPa": 3.5, "kinetic_energy_and_motion": "Si 87%; stretches Ni–Si"}, {"frequency_cm-1": 399, "symmetry": "B3g", "allowed_in": "Raman", "gruneisen_parameter": 1.54, "slope_cm-1_per_GPa": 3.4, "kinetic_energy_and_motion": "Si 90%; stretches Ni–Si"}, {"frequency_cm-1": 405, "symmetry": "B1g", "allowed_in": "Raman", "gruneisen_parameter": 1.57, "slope_cm-1_per_GPa": 3.5, "kinetic_energy_and_motion": "Si 89%; stretches Ni–Si"}], "bulk_modulus_GPa": 183, "percent_change_of_axes_for_1_percent_of_volume": {"a": 0.35, "b": 0.33, "c": 0.31}}, "ground_state": {"method": "r²SCAN", "program": "dft", "energy_above_hull_meV_per_atom": 0, "magnetic_order": "none"}, "notes_on_the_results": {"notes": ["If it's really a metal, free electrons largely hide the infrared lines.", "A separate calculation of its harmonic spectrum, by frozen waves, found no imaginary mode at its own wavevectors.", "The remaining notes are on the crystal's structure and ground state.", "Learned potentials relaxed some other structures of this formula and put them higher, and DFT didn't calculate them, so one may still be lower."]}, "run_times": {"this_property": ["r²SCAN relaxation in a fixed cell, 4 runs (12 atoms, 500 k-points): from 16 s to 30 s (both of those: 4 steps) on 16 vCPUs (AMD EPYC), summing to 98 s.", "r²SCAN relaxation in a fixed cell, 2 runs (12 atoms, 500 k-points, 1 step): 12 to 13 s each on 16 vCPUs (Intel Xeon).", "r²SCAN DFPT Γ-point phonons with their ground state, 3 runs (12 atoms, 500 k-points): 46 to 64 min each on 16 vCPUs (Intel Xeon), summing to 2.8 h.", "Together these used 46 vCPU-hours."]}}